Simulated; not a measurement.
{"reaction": "AlMeCl2 + H2O → AlCl2(OH) + CH4", "what": "Exchange of Me in dichloro(methyl)aluminium with H2O, in the gas", "ligands": {"Me": "methyl", "OH": "hydroxo"}, "about": "Each species is calculated as one uncharged molecule in vacuum, in its lowest form found, whatever its form in a real solid, liquid or vapour. Molecules are chosen to fill series, and some have never been made.", "series": ["Exchange of Me in AlMeCl2 with a co-reactant, in the gas"], "method": {"program": "The DFT code, in Gaussian basis sets, with all electrons and scalar relativity (X2C).", "structures": "Shapes, conformers and spins were searched with the learned potential OrbMol-v2. The lowest few of each spin were then relaxed in PBE0-D3(BJ), which also gave the harmonic vibrations. That used x2c-TZVPPall on C and H, and the energies' basis on other atoms.", "energies": "Single points on those structures, each with a search for lower electronic states, in x2c-TZVPPall (quadruple zeta from K on) with added diffuse functions, and with no counterpoise correction. Open shells are unrestricted, and so is a singlet where that lowers it. Each species has the spin that is lowest in ωB97M-V, which is the main method. ωB97M(2) is a double hybrid.", "CCSD(T)": "On restricted Hartree–Fock orbitals, in x2c-TZVPPall, plus MP2's change on going to x2c-QZVPPall with added diffuse functions. Hf to Hg instead have cc-pwCVTZ-PP and cc-pwCVQZ-PP, with core potentials. The valence is correlated, with any shells just under it, and the rest is frozen. It isn't extrapolated to a complete basis.", "thermal_terms": "An ideal gas at 1 bar, of rigid rotors with PBE0-D3(BJ)'s unscaled harmonic vibrations. The entropy of modes under about 100 cm⁻¹ is damped by Grimme's formula. Only one conformer counts, so entropies and free energies of floppy molecules are rough. All the methods share these terms, and the spin–orbit shift.", "charges_and_bond_orders": "Intrinsic charges and spin populations come from the DFT code's own form of intrinsic atomic orbitals, and bond orders are Wiberg–Mayer indices in similar orbitals.", "spin_orbit_coupling": "Only degenerate radicals' first-order lowering is counted, from their PBE0 orbitals, or for a free atom from the DFT code's built-in PBE atom."}, "check_against_measurements": "This reaction counts as unchecked, as the check had too few cases like it. On 30 measured exchange enthalpies (nearly all the mean, per ligand, of replacing all of a centre's halides, methyls or hydrides with HF or water), ωB97M-V is off by a mean of 5 kJ/mol (11%), and passes the marks that were set beforehand.", "check_of_the_search": "Of 139 random reactions that were searched again, with 2.5 times the effort and other random starts, 0 of 263 species and 2 of 32 saddles came out over 4 kJ/mol lower. The largest fall in a barrier was 41 kJ/mol (13%). The reaction enthalpies moved by a mean of 0.1 kJ/mol (0.04%). That leaves out 1 whose repeat hadn't ended.", "products_less_reactants": {"enthalpy_at_298_K_kJ_per_mol": {"ωB97M-V": -120.9, "PBE0-D3(BJ)": -114.9, "r²SCAN-D4": -126.9, "ωB97M(2)": -122.7, "CCSD(T)": -126.0}, "agreement": "The 5 values agree on its sign. They span 12 kJ/mol, or 10% of ωB97M-V's.", "its_parts_kJ_per_mol": {"ωB97M-V electronic energy": -122.5, "spin–orbit shift": 0.0, "PBE0-D3(BJ) zero-point energy": 3.9, "heating to 298 K": -2.3}, "PBE0-D3(BJ)_entropy_at_298_K_J_per_mol_K": -22, "ωB97M-V_Gibbs_energy_at_1_bar_kJ_per_mol": {"298 K": -114, "500 K": -111, "700 K": -107}, "D3(BJ)_dispersion's_part_of_PBE0's_value_kJ_per_mol": 2.1}, "barrier": {"path": "One step, in the reactant's spin, in which one molecule of the co-reactant binds to the centre, and passes a hydrogen to the leaving ligand's donor atom. No other mechanism was searched, and one may be faster. Any complex of the two reactants isn't calculated here. Where a Lewis acid meets a base such as NH3 or H2O, the barrier from their complex can be higher by 100 kJ/mol or more.", "search": "It's the lowest found in 16 tries with the learned potential OrbMol-v2, refined in PBE0-D3(BJ). It was followed downhill to both sides in PBE0-D3(BJ) too.", "check_against_measurements": "This kind of step is unchecked, as the check had no such case. A check on 9 measured activation energies (of β-hydride elimination from alkyls of B, Al and Ga, and of the decay of SiH4, Si2H6 and GeH4) missed its marks, as only 5 gave a saddle in PBE0. With ωB97M-V added for such saddles, 9 of the same cases give one, and ωB97M-V is off by a mean of 10 kJ/mol (6.3%), and most on Si2H6, whose saddle lies under its products. Its changes between like molecules are 83% off, and too few are clear for a verdict.", "notes": ["The saddle lies below the separate reactants, which first bind to each other."], "from_the_separate_reactants_to_the_saddle_without_tunnelling": {"enthalpy_at_298_K_kJ_per_mol": {"ωB97M-V": -9.4, "PBE0-D3(BJ)": -19.2, "r²SCAN-D4": -30.0, "ωB97M(2)": -5.0, "CCSD(T)": -6.2}, "agreement": "The 5 values agree on its sign. They span 25 kJ/mol, or 266% of ωB97M-V's.", "its_parts_kJ_per_mol": {"ωB97M-V electronic energy": -2.9, "spin–orbit shift": 0.0, "PBE0-D3(BJ) zero-point energy": -0.5, "heating to 298 K": -6.0}, "PBE0-D3(BJ)_entropy_at_298_K_J_per_mol_K": -158, "ωB97M-V_Gibbs_energy_at_1_bar_kJ_per_mol": {"298 K": 38, "500 K": 70, "700 K": 101}, "D3(BJ)_dispersion's_part_of_PBE0's_value_kJ_per_mol": -7.6}, "saddle_in_PBE0-D3(BJ)": {"imaginary_wavenumber_cm⁻¹": 1302, "breaking": [{"bond": "O–H", "length_Å": 1.213, "order": 0.41}, {"bond": "Al–C", "length_Å": 2.087, "order": 0.42}], "forming": [{"bond": "C–H", "length_Å": 1.463, "order": 0.35}, {"bond": "Al–O", "length_Å": 1.829, "order": 0.44}], "moving_hydrogen's_intrinsic_charge_e": 0.34, "centre's_intrinsic_charge_e": 1.15, "atoms_Å": "Al 0.000 0.000 0.000; C -0.758 0.910 1.718; H -1.102 0.497 2.671; H -1.370 1.777 1.472; H 0.256 1.264 1.951; Cl -0.028 1.311 -1.627; Cl 1.755 -1.099 0.366; O -1.476 -1.062 0.197; H -1.354 -0.283 1.119; H -1.395 -1.994 0.411"}}, "rates": {"method": "Transition-state theory for this one path, with no tunnelling or recrossing, for a free precursor molecule in 100 Pa of the co-reactant. It's capped where the step or its reverse would outrun the collisions of hard spheres 5 Å across. Where the two bind by over about 90 kJ/mol, most of the precursor can be held as their complex, and reacts more slowly than this. It's the forward rate alone, in the high-pressure limit, so a small molecule at a reactor's pressure can be far slower, and a surface far faster. The rates aren't checked against measurements, and an error of 10 kJ/mol changes one 8-fold at 300 °C. The methods share their entropies, whose error can be tenfold too, and isn't in the spread.", "200 °C": {"log10_of_the_rate_per_s": {"ωB97M-V": 2.8, "PBE0-D3(BJ)": 3.8, "r²SCAN-D4": 5.0, "ωB97M(2)": 2.3, "CCSD(T)": 2.4}, "spread_across_methods_in_powers_of_ten": 2.8, "in_ωB97M-V": {"set_by": "the saddle", "ΔH_kJ_per_mol": -9, "log10_of_the_prefactor_of_exp(−ΔH/RT)_per_s": 1.7}}, "300 °C": {"log10_of_the_rate_per_s": {"ωB97M-V": 2.7, "PBE0-D3(BJ)": 3.6, "r²SCAN-D4": 4.5, "ωB97M(2)": 2.3, "CCSD(T)": 2.4}, "spread_across_methods_in_powers_of_ten": 2.3, "in_ωB97M-V": {"set_by": "the saddle", "ΔH_kJ_per_mol": -9, "log10_of_the_prefactor_of_exp(−ΔH/RT)_per_s": 1.8}}, "400 °C": {"log10_of_the_rate_per_s": {"ωB97M-V": 2.6, "PBE0-D3(BJ)": 3.4, "r²SCAN-D4": 4.2, "ωB97M(2)": 2.3, "CCSD(T)": 2.4}, "spread_across_methods_in_powers_of_ten": 1.9, "in_ωB97M-V": {"set_by": "the saddle", "ΔH_kJ_per_mol": -8, "log10_of_the_prefactor_of_exp(−ΔH/RT)_per_s": 2.0}}}, "species": [{"species": "AlMeCl2", "name": "dichloro(methyl)aluminium", "formula": "CH3AlCl2", "spin": "singlet", "starts_relaxed": {"by the learned potential": 24, "by DFT, until clearly higher": 3}, "in_PBE0-D3(BJ)": {"bonds_to_the_centre": [{"ligand": "Me", "count": 1, "distances_Å": {"Al–C": 1.927}, "bond_order": 0.84, "relaxed_force_constant_N_per_m": 249, "ligand's_intrinsic_charge_e": -0.35}, {"ligand": "Cl", "count": 2, "distances_Å": {"Al–Cl": 2.09}, "bond_order": 0.95, "relaxed_force_constant_N_per_m": 259, "ligand's_intrinsic_charge_e": -0.37}], "angles_degrees": {"C–Al–Cl": [121, 122], "Cl–Al–Cl": [116]}, "centre's_charge_e": {"intrinsic": 1.09, "Bader": 2.35}, "dipole_moment_D": 2.06, "highest_filled_level_eV": -8.89, "orbital_gap_eV": 7.95, "zero_point_energy_kJ_per_mol": 101.7, "entropy_at_298_K_J_per_mol_K": 343, "strongest_harmonic_infrared_bands_[cm⁻¹,km/mol]": [[421, 20], [569, 106], [664, 36], [701, 89], [720, 125]], "atoms_Å": "Al 0.000 0.000 0.000; C -1.059 0.596 1.495; H -0.999 -0.094 2.337; H -2.108 0.681 1.201; H -0.736 1.586 1.824; Cl 0.456 1.287 -1.582; Cl 0.739 -1.949 -0.143"}}, {"species": "H2O", "name": "water", "formula": "H2O", "smiles": "O", "spin": "singlet"}, {"species": "AlCl2(OH)", "name": "dichloro(hydroxo)aluminium", "formula": "HAlCl2O", "spin": "singlet", "starts_relaxed": {"by the learned potential": 24, "by DFT, until clearly higher": 3}, "in_PBE0-D3(BJ)": {"bonds_to_the_centre": [{"ligand": "Cl", "count": 2, "distances_Å": {"Al–Cl": 2.069}, "bond_order": 0.96, "relaxed_force_constant_N_per_m": 283, "ligand's_intrinsic_charge_e": -0.36}, {"ligand": "OH", "count": 1, "distances_Å": {"Al–O": 1.676}, "bond_order": 0.81, "relaxed_force_constant_N_per_m": 431, "ligand's_intrinsic_charge_e": -0.49}], "angles_degrees": {"Cl–Al–Cl": [120], "Cl–Al–O": [118, 122]}, "centre's_charge_e": {"intrinsic": 1.22, "Bader": 2.45}, "dipole_moment_D": 1.59, "highest_filled_level_eV": -9.34, "orbital_gap_eV": 8.05, "zero_point_energy_kJ_per_mol": 44.8, "entropy_at_298_K_J_per_mol_K": 323, "strongest_harmonic_infrared_bands_[cm⁻¹,km/mol]": [[354, 110], [587, 106], [666, 291], [906, 110], [3973, 109]], "atoms_Å": "Al 0.000 0.000 0.000; Cl -0.350 0.866 -1.847; Cl 1.867 -0.804 0.431; O -1.251 -0.030 1.116; H -1.171 -0.408 1.988"}}, {"species": "CH4", "name": "methane", "formula": "CH4", "smiles": "C", "spin": "singlet"}], "run_times": ["search over shapes, conformers and spins, with the learned potential OrbMol-v2, 4 runs (3 to 7 atoms): 13 to 26 s each on 4 vCPUs (AMD EPYC).", "PBE0-D3(BJ) relaxations and vibrations, in the DFT code, 4 runs (3 to 7 atoms): 7 to 74 s each on 4 vCPUs (AMD EPYC).", "single points in four functionals, with PBE0's charges and bond orders, in the DFT code, 5 runs (3 to 10 atoms): 13 to 53 s each on 4 vCPUs (AMD EPYC).", "CCSD(T) in a triple-zeta basis, and MP2 in a quadruple-zeta one, in the DFT code, 2 runs (5 to 7 atoms): 10 to 20 s each on 8 vCPUs (AMD EPYC).", "CCSD(T) in a triple-zeta basis, and MP2 in a quadruple-zeta one, in the DFT code, 2 runs (3 to 5 atoms): 3 to 5 s each on 4 vCPUs (AMD EPYC).", "search for the saddle point, with the learned potential OrbMol-v2 (10 atoms): 132 s on 4 vCPUs (AMD EPYC).", "PBE0-D3(BJ) saddle search and vibrations, in the DFT code (10 atoms): 149 s on 4 vCPUs (AMD EPYC).", "CCSD(T) in a triple-zeta basis, and MP2 in a quadruple-zeta one, in the DFT code (10 atoms): 31 s on 16 vCPUs (AMD EPYC)."]}